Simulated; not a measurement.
{"material": "amorphous Al₀.₈La₀.₂O₁.₅ on Ge", "family": "amorphous insulators on silicon, germanium and other cubic channels", "design": {"channel": "Ge", "host": "Al", "guest": "La", "share": 0.2, "nitrogen": 0}, "what": "one periodic stack of amorphous Al₀.₈La₀.₂O₁.₅ and Ge(001), with two interfaces", "formula": "Al45La11Ge88O100", "method": "A stack is periodic, with two abrupt interfaces on Ge(001), and has no native oxide, interlayer, hydrogen or fixed charge. The insulator has just enough extra anions to take the electrons of the faces' cut bonds. The insulator was melted and quenched between the faces by the learned potential PET-MAD, with every mass set to 25 u, under restraints that keep the channel whole, its back bonds free of anions, the anions apart and the film unpolarised. Then r²SCAN relaxed it for up to about eight steps at one k-point, with the channel's inner planes held, and lined up the two sides by the potentials at their atoms. The insulator's edges are medians over 6 cells of the glass alone, which PET-MAD quenched and r²SCAN relaxed. They are from PBE0 with 1/ε∞ of exact exchange, in one snapshot of PET-MAD's zero-point and 300 K vibrations. The channel's edges are HSE06's at r²SCAN's lattice, with the valence edge raised as spin–orbit coupling raises r²SCAN's. The code is our DFT code, but for the channel's lattice and spin–orbit shift and the glass's ε∞, which are VASP's.", "check_against_measurements": {"summary": "This method failed its check, against internal photoemission from one group on 12 channels and photoemission from seven groups on silicon. Between channels, a change in the insulator's conduction edge over the channel's valence edge was 0.68 eV off (root mean square), where 0.5 was allowed and predicting no change gives 0.70. A change of insulator was 0.69 eV off for electrons, against 0.64, and 0.87 for holes, against 0.92. Without silica, both were about twice as far off as predicting no change. Against internal photoemission, the conduction edges of insulators other than silica lay 0.5 eV too low on silicon, on average, and 0.5 eV too high on germanium. Barriers for holes were 0.7 eV too high on average, and Al₂O₃'s and HfO₂'s on silicon 0.9 to 2.3 eV too high. Nine of the alloy channels weren't compared, SiGe among them. The channel's gap, which the barrier for electrons subtracts, is unchecked, as are the density, the permittivity and the bonds.", "properties": {}}, "caveats": ["The potential feels no long-range field, and it sets where the ions near the interface end up, and so the interface's dipole. Melting eight pairs again in r²SCAN moved their mean barriers by up to 0.7 eV, and the standard errors leave that out.", "A stack has a gap if r²SCAN gives it over 0.3 eV at its one k-point. The others are averaged in, and the mean is unsound if they are the majority.", "By our own rule, a cell is partly crystallised if its cations' strongest Bragg peak is over half a perfect crystal's. Glassy ones have 0.15 to 0.4 of it, and some lie between.", "The hybrid's gaps of these glasses can miss those of real films by about 2 eV either way. Silica's is 9.9 eV against a measured 8.9 (Afanas'ev and Stesmans, 2000)."], "against_photoemission": "This very pair wasn't compared. In the check's Al₂O₃ on Ge, the insulator's conduction edge over the channel's valence edge is 0.58 eV above one group's measured value, and the barrier for holes is 0.48 eV above what follows from that group's gap of the insulator. This design may miss by another amount.", "this_stack": {"electron_barrier_ev": 2.465, "hole_barrier_ev": 3.642, "r2scan_gap_at_one_k_point_ev": 0.828}, "mean_of_all_stacks": {"electron_barrier_ev": 2.862, "hole_barrier_ev": 3.245, "percent_with_a_gap": 90.0}, "partly_crystallised": false, "strongest_bragg_peak_of_the_cations": 0.166, "mean_atom_of_the_channel_faces": {"bonds_to_insulator_anions": 2.125, "bonds_to_insulator_cations": 0.062, "bonds_along_the_face": 0.0, "share_with_under_four_bonds": 0.0}, "largest_force_left_ev_angstrom": 0.067, "quench_ps": 13.8, "structure_from_learned_potential": {"lattice_angstrom": [[11.361, 0.0, 0.0], [0.0, 11.361, 0.0], [0.0, 0.0, 31.41]], "sites_fractional": [["Ge", 0.9585, 0.9717, 0.4548], ["Ge", 0.2693, 0.2627, 0.4581], ["Ge", 0.0181, 0.4804, 0.4614], ["Ge", 0.2826, 0.7648, 0.4442], ["Ge", 0.5045, 0.9723, 0.4456], ["Ge", 0.7832, 0.2885, 0.4615], ["Ge", 0.4731, 0.4782, 0.4503], ["Ge", 0.7703, 0.757, 0.4393], ["Ge", 0.1326, 0.3669, 0.4096], ["Ge", 0.3845, 0.1276, 0.4112], ["Ge", 0.1209, 0.8786, 0.4095], ["Ge", 0.3787, 0.6159, 0.4009], ["Ge", 0.6353, 0.3787, 0.412], ["Ge", 0.8689, 0.1312, 0.4122], ["Ge", 0.631, 0.8678, 0.3975], ["Ge", 0.9018, 0.6154, 0.4089], ["Ge", 0.0003, 0.2475, 0.3646], ["Ge", 0.2522, 0.0056, 0.3647], ["Ge", 0.0064, 0.7504, 0.3621], ["Ge", 0.2436, 0.4951, 0.3609], ["Ge", 0.5067, 0.2532, 0.3648], ["Ge", 0.7535, 0.0082, 0.3612], ["Ge", 0.4992, 0.7458, 0.358], ["Ge", 0.7567, 0.5037, 0.3644], ["Ge", 0.125, 0.125, 0.3165], ["Ge", 0.375, 0.375, 0.3165], ["Ge", 0.125, 0.625, 0.3165], ["Ge", 0.375, 0.875, 0.3165], ["Ge", 0.625, 0.125, 0.3165], ["Ge", 0.875, 0.375, 0.3165], ["Ge", 0.625, 0.625, 0.3165], ["Ge", 0.875, 0.875, 0.3165], ["Ge", 0.0, 0.0, 0.2713], ["Ge", 0.25, 0.25, 0.2713], ["Ge", 0.0, 0.5, 0.2713], ["Ge", 0.25, 0.75, 0.2713], ["Ge", 0.5, 0.0, 0.2713], ["Ge", 0.75, 0.25, 0.2713], ["Ge", 0.5, 0.5, 0.2713], ["Ge", 0.75, 0.75, 0.2713], ["Ge", 0.125, 0.375, 0.2261], ["Ge", 0.375, 0.125, 0.2261], ["Ge", 0.125, 0.875, 0.2261], ["Ge", 0.375, 0.625, 0.2261], ["Ge", 0.625, 0.375, 0.2261], ["Ge", 0.875, 0.125, 0.2261], ["Ge", 0.625, 0.875, 0.2261], ["Ge", 0.875, 0.625, 0.2261], ["Ge", 0.0, 0.25, 0.1808], ["Ge", 0.25, 0.0, 0.1808], ["Ge", 0.0, 0.75, 0.1808], ["Ge", 0.25, 0.5, 0.1808], ["Ge", 0.5, 0.25, 0.1808], ["Ge", 0.75, 0.0, 0.1808], ["Ge", 0.5, 0.75, 0.1808], ["Ge", 0.75, 0.5, 0.1808], ["Ge", 0.125, 0.125, 0.1356], ["Ge", 0.375, 0.375, 0.1356], ["Ge", 0.125, 0.625, 0.1356], ["Ge", 0.375, 0.875, 0.1356], ["Ge", 0.625, 0.125, 0.1356], ["Ge", 0.875, 0.375, 0.1356], ["Ge", 0.625, 0.625, 0.1356], ["Ge", 0.875, 0.875, 0.1356], ["Ge", 0.0029, 0.9933, 0.0913], ["Ge", 0.2581, 0.247, 0.0917], ["Ge", 0.9993, 0.5036, 0.0881], ["Ge", 0.2572, 0.7492, 0.0896], ["Ge", 0.5108, 0.9913, 0.0871], ["Ge", 0.7612, 0.2385, 0.0933], ["Ge", 0.5052, 0.4987, 0.0897], ["Ge", 0.7525, 0.7491, 0.0847], ["Ge", 0.1452, 0.3843, 0.0488], ["Ge", 0.3834, 0.1225, 0.0468], ["Ge", 0.1229, 0.8674, 0.0448], ["Ge", 0.3964, 0.6383, 0.044], ["Ge", 0.6406, 0.3642, 0.0503], ["Ge", 0.8713, 0.1052, 0.0461], ["Ge", 0.6426, 0.8804, 0.0341], ["Ge", 0.8757, 0.621, 0.0355], ["Ge", 0.0141, 0.2465, 0.015], ["Ge", 0.2341, 0.0178, 0.0069], ["Ge", 0.0318, 0.7275, 0.9909], ["Ge", 0.2487, 0.5304, 0.003], ["Ge", 0.4985, 0.2652, 0.005], ["Ge", 0.7518, 0.0153, 0.9786], ["Ge", 0.54, 0.7291, 0.9882], ["Ge", 0.7888, 0.4371, 0.9993], ["O", 0.9442, 0.8893, 0.5829], ["O", 0.954, 0.2242, 0.8063], ["Al", 0.4098, 0.9926, 0.5951], ["O", 0.5389, 0.357, 0.8285], ["O", 0.3464, 0.476, 0.8264], ["Al", 0.4989, 0.5011, 0.851], ["Al", 0.4328, 0.4192, 0.6947], ["Al", 0.9749, 0.4485, 0.7859], ["O", 0.6191, 0.1515, 0.8885], ["O", 0.6413, 0.0203, 0.6906], ["La", 0.1055, 0.1123, 0.831], ["Al", 0.3932, 0.3987, 0.9441], ["Al", 0.4119, 0.5563, 0.61], ["Al", 0.0166, 0.5941, 0.6217], ["Al", 0.2178, 0.1811, 0.5604], ["O", 0.3144, 0.5761, 0.5657], ["O", 0.1928, 0.9445, 0.8061], ["Al", 0.9409, 0.9268, 0.745], ["O", 0.2777, 0.233, 0.8194], ["O", 0.4677, 0.132, 0.6249], ["Al", 0.3851, 0.6562, 0.5255], ["O", 0.0802, 0.6807, 0.5775], ["Al", 0.7588, 0.9358, 0.6729], ["O", 0.7096, 0.4107, 0.9486], ["O", 0.4474, 0.7508, 0.9439], ["O", 0.9684, 0.0818, 0.7328], ["Al", 0.5825, 0.7925, 0.5947], ["Al", 0.6078, 0.648, 0.7215], ["O", 0.8203, 0.2639, 0.6719], ["O", 0.2394, 0.0773, 0.8965], ["Al", 0.8273, 0.7937, 0.593], ["O", 0.4764, 0.4882, 0.9078], ["O", 0.0675, 0.6868, 0.6626], ["O", 0.9503, 0.3509, 0.7392], ["La", 0.1486, 0.6254, 0.7221], ["O", 0.0097, 0.0096, 0.5057], ["Al", 0.9524, 0.0329, 0.5601], ["Al", 0.3292, 0.2168, 0.7185], ["Al", 0.3495, 0.7755, 0.832], ["O", 0.3403, 0.5054, 0.6557], ["O", 0.9316, 0.0502, 0.8742], ["Al", 0.9269, 0.1428, 0.919], ["O", 0.5928, 0.9876, 0.49], ["Al", 0.0783, 0.8395, 0.8026], ["O", 0.7113, 0.7895, 0.5521], ["O", 0.4278, 0.6586, 0.8591], ["La", 0.2202, 0.9431, 0.5222], ["La", 0.6223, 0.8905, 0.7696], ["Al", 0.6364, 0.4253, 0.5855], ["O", 0.0695, 0.8308, 0.7452], ["La", 0.2828, 0.9306, 0.74], ["O", 0.6777, 0.2741, 0.5966], ["Al", 0.0936, 0.1165, 0.7003], ["O", 0.94, 0.9289, 0.8011], ["Al", 0.8967, 0.2105, 0.7543], ["O", 0.4548, 0.9868, 0.8889], ["O", 0.5482, 0.938, 0.576], ["O", 0.7764, 0.0371, 0.548], ["O", 0.8511, 0.8643, 0.4694], ["O", 0.3391, 0.2958, 0.669], ["O", 0.1214, 0.4766, 0.6037], ["O", 0.5157, 0.5269, 0.7215], ["Al", 0.8028, 0.5631, 0.6557], ["O", 0.5133, 0.2803, 0.9459], ["O", 0.6826, 0.955, 0.8428], ["O", 0.2644, 0.2931, 0.5962], ["O", 0.7111, 0.833, 0.631], ["O", 0.3716, 0.35, 0.7453], ["O", 0.4339, 0.9274, 0.6498], ["O", 0.8348, 0.6906, 0.8218], ["Al", 0.69, 0.5475, 0.9203], ["Al", 0.2841, 0.3661, 0.7929], ["O", 0.2924, 0.7646, 0.6927], ["La", 0.124, 0.8574, 0.6276], ["O", 0.2895, 0.302, 0.9206], ["O", 0.2652, 0.7213, 0.4992], ["O", 0.3063, 0.5376, 0.9488], ["Al", 0.9041, 0.1619, 0.6418], ["O", 0.1385, 0.4238, 0.6885], ["Al", 0.1886, 0.1897, 0.9309], ["O", 0.863, 0.6555, 0.615], ["O", 0.1103, 0.0703, 0.5733], ["O", 0.4826, 0.4116, 0.599], ["O", 0.4879, 0.6893, 0.6272], ["O", 0.6627, 0.6935, 0.7709], ["O", 0.3759, 0.8874, 0.4624], ["Al", 0.627, 0.6462, 0.5216], ["O", 0.1622, 0.9947, 0.68], ["O", 0.2978, 0.9419, 0.965], ["O", 0.108, 0.5904, 0.9822], ["O", 0.8774, 0.0163, 0.6527], ["O", 0.0373, 0.222, 0.664], ["O", 0.2304, 0.7005, 0.803], ["O", 0.2717, 0.8137, 0.8843], ["Al", 0.9932, 0.3673, 0.6854], ["O", 0.728, 0.2568, 0.5116], ["O", 0.0376, 0.7718, 0.9363], ["O", 0.679, 0.1541, 0.9771], ["O", 0.8103, 0.8768, 0.7226], ["Al", 0.4297, 0.7813, 0.6696], ["O", 0.694, 0.4672, 0.6363], ["O", 0.9662, 0.5885, 0.7582], ["O", 0.1015, 0.5107, 0.5069], ["O", 0.8986, 0.0445, 0.9605], ["Al", 0.8122, 0.6299, 0.767], ["O", 0.6454, 0.637, 0.9628], ["La", 0.0049, 0.4519, 0.9118], ["O", 0.6737, 0.5273, 0.5497], ["O", 0.1951, 0.1697, 0.7372], ["O", 0.654, 0.5424, 0.8642], ["Al", 0.6071, 0.9927, 0.891], ["O", 0.8167, 0.2462, 0.9062], ["O", 0.4855, 0.5705, 0.4955], ["Al", 0.8081, 0.5506, 0.845], ["Al", 0.2141, 0.5618, 0.8286], ["Al", 0.674, 0.2495, 0.9322], ["Al", 0.6876, 0.316, 0.6538], ["O", 0.3916, 0.3859, 0.0002], ["Al", 0.1337, 0.7373, 0.8934], ["Al", 0.2158, 0.4001, 0.6406], ["O", 0.2023, 0.2092, 0.5046], ["La", 0.6287, 0.3684, 0.7631], ["Al", 0.1545, 0.5607, 0.5565], ["O", 0.0526, 0.2356, 0.9115], ["O", 0.1467, 0.4543, 0.792], ["Al", 0.7638, 0.1898, 0.5594], ["La", 0.7797, 0.1532, 0.8382], ["O", 0.6821, 0.6734, 0.472], ["O", 0.508, 0.7218, 0.5485], ["O", 0.9335, 0.4822, 0.6551], ["O", 0.7826, 0.4823, 0.7896], ["O", 0.9454, 0.4615, 0.8423], ["O", 0.9024, 0.3823, 0.476], ["Al", 0.5035, 0.0538, 0.6731], ["O", 0.3424, 0.0871, 0.5561], ["O", 0.5611, 0.3194, 0.6855], ["O", 0.7545, 0.606, 0.7063], ["O", 0.295, 0.8793, 0.5838], ["O", 0.1587, 0.5865, 0.8802], ["La", 0.8591, 0.8434, 0.872], ["O", 0.5413, 0.7799, 0.7073], ["O", 0.8398, 0.5774, 0.904], ["O", 0.3729, 0.3742, 0.4728], ["O", 0.4299, 0.8597, 0.7956], ["La", 0.4211, 0.2027, 0.8702], ["Al", 0.3999, 0.6304, 0.9147], ["Al", 0.3203, 0.9454, 0.9109], ["O", 0.9227, 0.3509, 0.9826], ["Al", 0.6608, 0.9419, 0.536], ["O", 0.7453, 0.2, 0.7654], ["O", 0.9028, 0.1764, 0.5852], ["O", 0.7001, 0.9365, 0.9307], ["Al", 0.4098, 0.2727, 0.6176], ["O", 0.4206, 0.094, 0.7183], ["O", 0.1452, 0.1437, 0.9833], ["O", 0.0462, 0.7872, 0.8529]]}, "structure_after_r2scan": {"lattice_angstrom": [[11.361, 0.0, 0.0], [0.0, 11.361, 0.0], [0.0, 0.0, 31.41]], "sites_fractional": [["Ge", 0.9485, 0.9698, 0.4544], ["Ge", 0.263, 0.2606, 0.4568], ["Ge", 0.0064, 0.4777, 0.4593], ["Ge", 0.2714, 0.7661, 0.4428], ["Ge", 0.4954, 0.9709, 0.4444], ["Ge", 0.7732, 0.2877, 0.4599], ["Ge", 0.4608, 0.4785, 0.4499], ["Ge", 0.7612, 0.7551, 0.4397], ["Ge", 0.1266, 0.3658, 0.4091], ["Ge", 0.3806, 0.1271, 0.4104], ["Ge", 0.1128, 0.8793, 0.4088], ["Ge", 0.3705, 0.6165, 0.4008], ["Ge", 0.6276, 0.3823, 0.4125], ["Ge", 0.8631, 0.1305, 0.4121], ["Ge", 0.626, 0.8674, 0.3975], ["Ge", 0.8942, 0.6162, 0.4091], ["Ge", 0.9969, 0.2449, 0.3636], ["Ge", 0.2494, 0.0037, 0.364], ["Ge", 0.0021, 0.748, 0.3614], ["Ge", 0.2401, 0.4927, 0.3601], ["Ge", 0.5045, 0.2535, 0.3641], ["Ge", 0.7508, 0.0063, 0.3606], ["Ge", 0.4962, 0.7435, 0.3577], ["Ge", 0.753, 0.5024, 0.3638], ["Ge", 0.125, 0.125, 0.3165], ["Ge", 0.375, 0.375, 0.3165], ["Ge", 0.125, 0.625, 0.3165], ["Ge", 0.375, 0.875, 0.3165], ["Ge", 0.625, 0.125, 0.3165], ["Ge", 0.875, 0.375, 0.3165], ["Ge", 0.625, 0.625, 0.3165], ["Ge", 0.875, 0.875, 0.3165], ["Ge", 0.0, 0.0, 0.2713], ["Ge", 0.25, 0.25, 0.2713], ["Ge", 0.0, 0.5, 0.2713], ["Ge", 0.25, 0.75, 0.2713], ["Ge", 0.5, 0.0, 0.2713], ["Ge", 0.75, 0.25, 0.2713], ["Ge", 0.5, 0.5, 0.2713], ["Ge", 0.75, 0.75, 0.2713], ["Ge", 0.125, 0.375, 0.2261], ["Ge", 0.375, 0.125, 0.2261], ["Ge", 0.125, 0.875, 0.2261], ["Ge", 0.375, 0.625, 0.2261], ["Ge", 0.625, 0.375, 0.2261], ["Ge", 0.875, 0.125, 0.2261], ["Ge", 0.625, 0.875, 0.2261], ["Ge", 0.875, 0.625, 0.2261], ["Ge", 0.0, 0.25, 0.1808], ["Ge", 0.25, 0.0, 0.1808], ["Ge", 0.0, 0.75, 0.1808], ["Ge", 0.25, 0.5, 0.1808], ["Ge", 0.5, 0.25, 0.1808], ["Ge", 0.75, 0.0, 0.1808], ["Ge", 0.5, 0.75, 0.1808], ["Ge", 0.75, 0.5, 0.1808], ["Ge", 0.125, 0.125, 0.1356], ["Ge", 0.375, 0.375, 0.1356], ["Ge", 0.125, 0.625, 0.1356], ["Ge", 0.375, 0.875, 0.1356], ["Ge", 0.625, 0.125, 0.1356], ["Ge", 0.875, 0.375, 0.1356], ["Ge", 0.625, 0.625, 0.1356], ["Ge", 0.875, 0.875, 0.1356], ["Ge", 0.9977, 0.9987, 0.0914], ["Ge", 0.2536, 0.2489, 0.092], ["Ge", 0.9946, 0.5049, 0.0887], ["Ge", 0.2527, 0.7534, 0.0901], ["Ge", 0.5069, 0.9936, 0.0876], ["Ge", 0.7572, 0.2418, 0.0932], ["Ge", 0.5003, 0.5018, 0.0908], ["Ge", 0.7467, 0.7516, 0.0851], ["Ge", 0.135, 0.381, 0.0489], ["Ge", 0.3741, 0.1202, 0.0474], ["Ge", 0.1163, 0.8709, 0.0455], ["Ge", 0.3865, 0.6366, 0.0452], ["Ge", 0.6273, 0.3635, 0.0513], ["Ge", 0.858, 0.1019, 0.0456], ["Ge", 0.6303, 0.8792, 0.0335], ["Ge", 0.8656, 0.6214, 0.037], ["Ge", 0.9913, 0.2519, 0.0181], ["Ge", 0.2248, 0.0188, 0.0064], ["Ge", 0.0208, 0.7287, 0.9945], ["Ge", 0.2378, 0.5294, 0.0065], ["Ge", 0.4825, 0.2672, 0.007], ["Ge", 0.728, 0.0132, 0.9781], ["Ge", 0.5202, 0.7274, 0.989], ["Ge", 0.7681, 0.4431, 0.0011], ["O", 0.9231, 0.8921, 0.5851], ["O", 0.9296, 0.2327, 0.8059], ["Al", 0.391, 0.9939, 0.595], ["O", 0.5146, 0.3565, 0.8279], ["O", 0.3211, 0.4767, 0.8252], ["Al", 0.474, 0.5006, 0.8505], ["Al", 0.4058, 0.4165, 0.6936], ["Al", 0.9466, 0.4436, 0.7861], ["O", 0.5952, 0.156, 0.8901], ["O", 0.6088, 0.0086, 0.6952], ["La", 0.0808, 0.1106, 0.8286], ["Al", 0.3721, 0.3962, 0.9458], ["Al", 0.3888, 0.5534, 0.609], ["Al", 0.9899, 0.5935, 0.62], ["Al", 0.1968, 0.1832, 0.5593], ["O", 0.2928, 0.5779, 0.5648], ["O", 0.1689, 0.9426, 0.8052], ["Al", 0.9167, 0.9221, 0.7458], ["O", 0.2511, 0.2357, 0.8195], ["O", 0.448, 0.1315, 0.6265], ["Al", 0.3654, 0.659, 0.5249], ["O", 0.0563, 0.6797, 0.5763], ["Al", 0.7296, 0.9327, 0.6745], ["O", 0.6904, 0.4125, 0.9505], ["O", 0.4264, 0.7437, 0.9448], ["O", 0.9411, 0.0791, 0.7344], ["Al", 0.5612, 0.7916, 0.5944], ["Al", 0.5799, 0.6448, 0.7206], ["O", 0.7932, 0.2682, 0.6705], ["O", 0.2116, 0.0781, 0.8954], ["Al", 0.805, 0.7966, 0.594], ["O", 0.4481, 0.4818, 0.9067], ["O", 0.0398, 0.687, 0.661], ["O", 0.9223, 0.3503, 0.738], ["La", 0.1158, 0.6233, 0.7203], ["O", 0.9966, 0.0065, 0.5058], ["Al", 0.9348, 0.0326, 0.5597], ["Al", 0.2981, 0.2156, 0.7176], ["Al", 0.324, 0.7744, 0.8321], ["O", 0.3153, 0.503, 0.6545], ["O", 0.908, 0.0566, 0.8734], ["Al", 0.9046, 0.1429, 0.9197], ["O", 0.5727, 0.9884, 0.4912], ["Al", 0.0588, 0.8321, 0.8033], ["O", 0.692, 0.7922, 0.5529], ["O", 0.4024, 0.6572, 0.8595], ["La", 0.2096, 0.952, 0.5188], ["La", 0.5942, 0.8872, 0.7691], ["Al", 0.6121, 0.4233, 0.5831], ["O", 0.0449, 0.8257, 0.7458], ["La", 0.2547, 0.9269, 0.7382], ["O", 0.6558, 0.2732, 0.5946], ["Al", 0.0631, 0.1125, 0.7], ["O", 0.9192, 0.925, 0.8018], ["Al", 0.8709, 0.2104, 0.7542], ["O", 0.4304, 0.9914, 0.8863], ["O", 0.5297, 0.9389, 0.5769], ["O", 0.7592, 0.0372, 0.5469], ["O", 0.8407, 0.864, 0.4692], ["O", 0.3126, 0.2928, 0.668], ["O", 0.0968, 0.4772, 0.6027], ["O", 0.4873, 0.5239, 0.7212], ["Al", 0.7758, 0.5625, 0.6542], ["O", 0.4951, 0.2823, 0.9485], ["O", 0.6592, 0.9634, 0.8418], ["O", 0.2389, 0.295, 0.5954], ["O", 0.6864, 0.8302, 0.6322], ["O", 0.342, 0.3485, 0.7443], ["O", 0.4061, 0.9267, 0.6499], ["O", 0.8061, 0.6911, 0.8216], ["Al", 0.6694, 0.548, 0.9214], ["Al", 0.2571, 0.3672, 0.7919], ["O", 0.2639, 0.7625, 0.6903], ["La", 0.1086, 0.8532, 0.6249], ["O", 0.2695, 0.2981, 0.9229], ["O", 0.2493, 0.7271, 0.4979], ["O", 0.2869, 0.535, 0.9513], ["Al", 0.8743, 0.1626, 0.6411], ["O", 0.1109, 0.4212, 0.6873], ["Al", 0.1663, 0.1875, 0.9319], ["O", 0.8374, 0.6555, 0.6141], ["O", 0.0921, 0.0714, 0.5724], ["O", 0.4582, 0.4081, 0.5977], ["O", 0.4635, 0.6876, 0.6265], ["O", 0.635, 0.6887, 0.77], ["O", 0.3651, 0.8879, 0.4605], ["Al", 0.6067, 0.6461, 0.5206], ["O", 0.1282, 0.989, 0.6797], ["O", 0.2894, 0.9479, 0.9636], ["O", 0.0964, 0.5916, 0.9899], ["O", 0.8396, 0.0211, 0.6538], ["O", 0.008, 0.2187, 0.6642], ["O", 0.1995, 0.702, 0.8045], ["O", 0.2487, 0.8157, 0.8841], ["Al", 0.9646, 0.3657, 0.684], ["O", 0.7148, 0.2574, 0.5099], ["O", 0.0263, 0.7685, 0.9398], ["O", 0.6585, 0.154, 0.9789], ["O", 0.7866, 0.8717, 0.7232], ["Al", 0.403, 0.7788, 0.6684], ["O", 0.6662, 0.4677, 0.6344], ["O", 0.9379, 0.5852, 0.7587], ["O", 0.0872, 0.5111, 0.5053], ["O", 0.8747, 0.0409, 0.9598], ["Al", 0.7848, 0.6277, 0.7667], ["O", 0.6267, 0.6338, 0.9652], ["La", 0.9791, 0.4524, 0.9119], ["O", 0.6526, 0.5257, 0.5482], ["O", 0.1653, 0.1657, 0.7367], ["O", 0.6292, 0.5407, 0.8658], ["Al", 0.5823, 0.9975, 0.89], ["O", 0.7949, 0.2481, 0.9086], ["O", 0.4672, 0.5745, 0.4946], ["Al", 0.7822, 0.5515, 0.8456], ["Al", 0.1875, 0.5608, 0.8289], ["Al", 0.6526, 0.2503, 0.9342], ["Al", 0.66, 0.3173, 0.652], ["O", 0.3747, 0.3859, 0.0023], ["Al", 0.1121, 0.7375, 0.8945], ["Al", 0.1899, 0.3997, 0.6397], ["O", 0.1912, 0.2038, 0.5024], ["La", 0.6024, 0.3679, 0.7616], ["Al", 0.1329, 0.5608, 0.5556], ["O", 0.0288, 0.2381, 0.9157], ["O", 0.1196, 0.4536, 0.7925], ["Al", 0.7456, 0.1901, 0.5578], ["La", 0.7548, 0.1629, 0.8392], ["O", 0.6683, 0.6769, 0.4725], ["O", 0.4895, 0.7223, 0.5482], ["O", 0.9073, 0.4826, 0.6541], ["O", 0.7557, 0.4808, 0.7906], ["O", 0.9194, 0.4623, 0.843], ["O", 0.8915, 0.3811, 0.4753], ["Al", 0.4765, 0.0515, 0.6745], ["O", 0.3256, 0.0946, 0.5581], ["O", 0.5359, 0.3192, 0.6849], ["O", 0.7264, 0.6009, 0.7055], ["O", 0.2791, 0.8812, 0.5804], ["O", 0.137, 0.5861, 0.8814], ["La", 0.8337, 0.8479, 0.8694], ["O", 0.5107, 0.7755, 0.7072], ["O", 0.8165, 0.5799, 0.9044], ["O", 0.365, 0.3717, 0.4731], ["O", 0.4034, 0.8555, 0.7949], ["La", 0.3958, 0.2088, 0.8699], ["Al", 0.3762, 0.6255, 0.9151], ["Al", 0.2968, 0.9497, 0.9089], ["O", 0.9024, 0.3586, 0.9869], ["Al", 0.642, 0.9427, 0.5367], ["O", 0.7202, 0.2002, 0.7661], ["O", 0.8828, 0.1761, 0.5849], ["O", 0.673, 0.9388, 0.93], ["Al", 0.3838, 0.2687, 0.6163], ["O", 0.3898, 0.0928, 0.7184], ["O", 0.1346, 0.1401, 0.9846], ["O", 0.0223, 0.7881, 0.8548]]}, "definitions": "The barrier for holes is the channel's valence edge less the insulator's, and that for electrons is the insulator's conduction edge less the channel's. By our own rule, the glass's valence edge passes over one filled level for every 20 anions, which in oxides usually puts it 0.2 to 0.7 eV under the highest, and with nitrogen can put it further. Its conduction edge passes over up to as many empty levels that are spread over fewer than ten atoms.", "run_times": ["r²SCAN and HSE06 on the channel's crystal in our DFT code (8 atoms): 44 s on 16 vCPUs (Intel Xeon).", "melt, quench and vibrations of the glass with PET-MAD, 6 runs (115 atoms): 1,783 to 2,730 s each on 4 vCPUs (AMD EPYC).", "r²SCAN relaxation of the glass in our DFT code, 6 runs (115 atoms): 101 to 402 s each on 16 vCPUs (AMD EPYC, Intel Xeon).", "levels of the glass in our DFT code, once with HSE06 and twice with dielectric-dependent PBE0, 6 runs (115 atoms): 206 to 384 s each on 16 vCPUs (AMD EPYC, Intel Xeon).", "melt and quench of the insulator on the channel with PET-MAD, 10 runs (244 atoms): 980 to 1,365 s each on 16 vCPUs (AMD EPYC).", "r²SCAN relaxation of the stack in our DFT code, 10 runs (244 atoms): 279 to 849 s each on 16 vCPUs (AMD EPYC, Intel Xeon)."]}